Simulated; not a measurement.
{"formula": "YOF", "space_group": "Pbca", "property": "lattice thermal conductivity", "of": {"temperature_K": 600}, "method": {"name": "the phonons' Boltzmann equation with three-phonon, four-phonon and isotope scattering, and wave-like tunnelling between branches, on forces from r²SCAN", "program": "The DFT code, phono3py 4.13 and FourPhonon 1.3, with our own scripts for the force constants", "known_error": "In our test of r²SCAN near 300 K on 7 crystals with such strongly damped phonons, it was typically a factor of 1.4 from the measured value, and mostly too low."}, "notes": ["The crystal is taken as perfectly ordered, and any mixing of its elements on one kind of site, as in a solid solution, would usually lower the conductivity, and greatly if their masses differ widely.", "The conductivity is a mean over directions, for the perfect lattice as it is at 0 K, whether or not that survives to this temperature.", "The force constants were fitted to the forces in 36 randomly displaced supercells, with Born charges found by perturbation theory with r²SCAN.", "The strongest bonds set the cubic forces' share, which says little of a loosely held atom.", "The carriers' medians are weighted by the heat that each mode carries, and that of the free path needn't be the product of the other two. These medians follow whichever modes still carry the heat, so more scattering can raise them.", "Branches are counted from the lowest at each wavevector.", "The phonons' mesh has 63 wavevectors, and a listed mode's share of the heat is that of all its equivalent wavevectors together. The modes nearest Γ also stand for the longer waves that the mesh misses, so their shares, and those of the lowest frequencies, depend on the mesh.", "Tunnelling between branches is in the conductivity, and is left out of the shares of the heat and of the medians.", "An element's sites are numbered in the order in which the structure lists them.", "Wavevectors q are in the reciprocal axes of the conventional cell.", "The remaining notes are on the crystal's structure and ground state.", "The gap in r²SCAN is typically 20 to 30% too narrow, by our tests."], "caution": "Some of these results are doubtful; see the notes after them.", "structure": {"cell": {"a": 5.427, "b": 10.813, "c": 10.738}, "sites": [["Y", "8c", 0.2115, 0.0139, 0.1257], ["Y", "8c", 0.2407, 0.2367, 0.3758], ["O", "8c", 0.0078, 0.6321, 0.5048], ["O", "8c", 0.019, 0.625, 0.2419], ["F", "8c", 0.0084, 0.6161, 0.9922], ["F", "8c", 0.0118, 0.1253, 0.742]], "relaxed_in": "r²SCAN", "starting_structure": "a calculated one from the Open Quantum Materials Database"}, "values": {"conductivity_W_per_m_K": 2.7, "conductivity_by_axis_W_per_m_K": {"a": 3.1, "b": 2.5, "c": 2.7}, "isotopically_pure_conductivity_W_per_m_K": 2.8, "conductivity_in_100_nm_grains_W_per_m_K": 2.5, "conductivity_by_axis_within_one_100_nm_grain_W_per_m_K": {"a": 2.8, "b": 2.3, "c": 2.4}, "frequency_below_which_heat_is_carried_in_100_nm_grains_cm-1": {"50%": 80, "90%": 268}, "percent_of_heat_by_the_lowest_three_branches_in_100_nm_grains": 48, "lattice_thermal_diffusivity_mm2_per_s": 0.92, "isochoric_heat_capacity_MJ_per_m3_K": 3.0, "heat_carriers": {"median_free_path_nm": 9.7, "median_speed_km_per_s": 3.3, "median_lifetime_ps": 2.4, "percent_of_heat_capacity_that_carries_half_the_heat": 0.67}, "frequency_below_which_heat_is_carried_cm-1": {"50%": 75, "90%": 249}, "percent_of_heat_by_frequency_cm-1": {"0 to 100": 71, "100 to 150": 10, "150 to 200": 7, "200 to 250": 3, "250 to 300": 4, "300 to 350": 2, "over 350": 4}, "percent_of_heat_by_branch": {"1": 16, "2": 28, "3": 7, "4": 3, "5": 16, "6": 2, "7 to 144": 29}, "modes_that_carry_the_most_heat": [{"branch": 5, "at": "q = (0, 0, 1/3)", "equivalent_wavevectors": 2, "frequency_cm-1": 76, "speed_km_per_s": 7.0, "lifetime_ps": 5.1, "percent_of_heat": 6.5}, {"branch": 2, "at": "q = (1/7, 1/3, 0)", "equivalent_wavevectors": 4, "frequency_cm-1": 58, "speed_km_per_s": 4.0, "lifetime_ps": 9.0, "percent_of_heat": 5.7}, {"branch": 2, "at": "q = (1/7, 0, 1/3)", "equivalent_wavevectors": 4, "frequency_cm-1": 59, "speed_km_per_s": 4.1, "lifetime_ps": 6.6, "percent_of_heat": 4.4}, {"branch": 1, "at": "q = (1/7, 1/3, 1/3)", "equivalent_wavevectors": 8, "frequency_cm-1": 65, "speed_km_per_s": 3.6, "lifetime_ps": 4.5, "percent_of_heat": 4.2}, {"branch": 2, "at": "q = (0, 1/3, 1/3)", "equivalent_wavevectors": 4, "frequency_cm-1": 62, "speed_km_per_s": 3.8, "lifetime_ps": 6.8, "percent_of_heat": 4.2}, {"branch": 3, "at": "q = (1/7, 0, 0)", "equivalent_wavevectors": 2, "frequency_cm-1": 64, "speed_km_per_s": 7.0, "lifetime_ps": 4.3, "percent_of_heat": 4.1}, {"branch": 2, "at": "q = (1/7, 1/3, 1/3)", "equivalent_wavevectors": 8, "frequency_cm-1": 68, "speed_km_per_s": 3.6, "lifetime_ps": 4.4, "percent_of_heat": 4.1}, {"branch": 5, "at": "q = (0, 1/3, 0)", "equivalent_wavevectors": 2, "frequency_cm-1": 74, "speed_km_per_s": 6.9, "lifetime_ps": 2.4, "percent_of_heat": 3.0}], "heat_capacity_weighted_anharmonic_linewidth_percent_of_frequency": 6.8, "cubic_forces_at_classical_thermal_displacements_percent_of_harmonic": 20, "four_phonon_percent_of_heat_carrying_phonons_scattering": 13, "tunnelling_percent_of_conductivity": 38}, "ground_state": {"method": "r²SCAN", "program": "dft", "energy_above_hull_meV_per_atom": 23, "magnetic_order": "none"}, "notes_on_the_results": {"notes": ["The conductivity would be 12% higher without four-phonon scattering, and unchanged in the relaxation-time approximation.", "Our own correction for the longest sound waves, which phono3py's mesh samples poorly, gives 13% of the conductivity.", "The grains' walls are taken to scatter every phonon. The conductivity in grains includes 1.1 W/(m K) of tunnelling, which was calculated again with the walls' scattering added to the modes' widths. The values by axis within one grain include tunnelling.", "Tunnelling isn't calculated again for the mean values without four-phonon scattering and with one isotope of each element, but is held at 1.1 W/(m K).", "By the fitted force constants, the lowest optical mode at Γ is 80 cm⁻¹, moving the atoms mostly along a, with 61% of its kinetic energy on F (54% on F2) and 35% on Y (19% on Y1 and 16% on Y2); and the lowest mode of the waves that double the cell, at q = (0, 0, 1/2), is 48 cm⁻¹, moving the atoms mostly along a, with 70% of its kinetic energy on Y (35% on Y1 and 34% on Y2), 19% on F (11% on F2) and 12% on O. A mode can be low because its atoms are heavy, so these shares needn't show which atom is held most loosely.", "At 600 K its phonons are strongly damped. Heat then also shifts their frequencies, which is left out, and can change the value by a third or more.", "A separate calculation of its harmonic spectrum, by frozen waves, found no imaginary mode at its own wavevectors.", "The remaining notes are on the crystal's structure and ground state.", "The crystal lies 23 meV per atom above another structure of this formula, a measured one (COD 2106385) in space group R-3m."]}, "run_times": {"this_property": ["Drawing of randomly displaced supercells: 4 s on 4 vCPUs (AMD EPYC).", "r²SCAN single point, 40 runs: from 9 s (144 atoms, 1 k-point) to 1.8 min (240 atoms, 4 k-points) on 16 vCPUs, summing to 22 min.", "r²SCAN DFPT permittivity and Born charges with their ground state (48 atoms, 24 k-points, further k-points of its own for the field's response): 55 s on 16 vCPUs (AMD EPYC).", "phono3py and FourPhonon, phonon Boltzmann transport with three-phonon scattering and randomly sampled four-phonon processes, after a fit of force constants to given forces (48 atoms, 63 three-phonon q-points): 8.2 min on 16 vCPUs (AMD EPYC).", "Together these used 8.2 vCPU-hours."]}}